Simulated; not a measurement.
{"formula": "La5RuTe4", "space_group": "I4/m", "property": "orbital make-up of the electronic states", "method": {"name": "r²SCAN+rVV10, with Löwdin's projections of the states", "program": "our DFT code", "known_error": "In our tests on 61 crystals, our DFT code and VASP agreed within 0.05 eV on a centre and 1 point on a share nine times in ten, but another choice of orbitals often changes a share by 10 to 60% of itself, and typically moves a centre by 0.1 eV, or by 0.3 for an early metal's d and 0.7 for a metal's p."}, "notes": ["Our DFT code projects the states on free atoms' orbitals, made orthogonal by Löwdin's method, and our own script averages over energy, so counts and shares are approximate.", "A shell's centre is the mean energy of the middle 80% of its filled states, over all its element's atoms, and its marks are the means around their 10% and 90% points. Its count includes its share of the bonds, so a formally empty shell has one too.", "Energies are from the Fermi level, and states are counted down to −12 eV, or −17 for La 5d, Te 5s and Te 5p. A shell may have gaps between its marks, so its centre is a mean and needn't be a level. Weight in a distant band can pull a mark far out, and the centre too.", "Densities of states are of both spins, and are converged to about 5%, except beside narrow peaks and in dips. Those at the Fermi level are averaged over about 0.1 eV, so beside a steep edge they take in its tail.", "The rest of the states lies in shells that aren't named, such as most elements' outer s, or in no orbital, as between the atoms. Most metals' empty p shells aren't projected on, so their neighbours' counts and shares take in part of that weight.", "The d shell of La is wide enough to take in part of the neighbours' states, so its weight in the filled states and at the Fermi level can be too high.", "The f shell of La is empty in the free atom, so its count is mixed in from other states, and its weight in the filled states and at the Fermi level depends much on the projection.", "These states are calculated without spin–orbit coupling, which would split Te 5p."], "structure": {"cell": {"a": 10.043, "c": 6.532}, "sites": [["La", "2a", 0, 0, 0], ["La", "8h", 0.2419, 0.4099, 0], ["Ru", "2b", 0, 0, 0.5], ["Te", "8h", 0.088, 0.6923, 0]], "relaxed_in": "r²SCAN+rVV10", "starting_structure": "a calculated one from the Alexandria database"}, "values": {"filled_shells": {"La 5d": {"electrons_per_atom": 2.1, "centre_eV": -2.74, "lower_mark_eV": null, "upper_mark_eV": -0.3}, "La 4f": {"electrons_per_atom": 0.2, "centre_eV": -2.2, "lower_mark_eV": -3.8, "upper_mark_eV": -0.3}, "Ru 4d": {"electrons_per_atom": 7.3, "centre_eV": -2.21, "lower_mark_eV": -2.9, "upper_mark_eV": -1.6}, "Te 5s": {"electrons_per_atom": 1.6, "centre_eV": -11.95, "lower_mark_eV": -12.2, "upper_mark_eV": -11.7}, "Te 5p": {"electrons_per_atom": 4.4, "centre_eV": -3.66, "lower_mark_eV": -4.6, "upper_mark_eV": -2.7}}, "states_at_the_fermi_level_per_eV_per_atom": 0.86, "mean_states_per_eV_per_atom_in_ranges_from_the_fermi_level": {"−1.5 to 0 eV": 0.25, "−0.3 to 0 eV": 0.42, "0 to 0.3 eV": 0.91, "0 to 1.5 eV": 1.0}, "shares_at_the_fermi_level_percent": {"La 5d": 70, "La 4f": 9, "Ru 4d": 5, "Te 5p": 4, "the rest": 12}, "states_at_the_fermi_level_per_eV_per_atom_of_its_element": {"La 5d": 1.2, "La 4f": 0.15, "Ru 4d": 0.41, "Te 5s": 0.005, "Te 5p": 0.096}}, "ground_state": {"method": "r²SCAN+rVV10", "program": "our DFT code", "energy_above_hull_meV_per_atom": 15, "magnetic_order": "none"}, "notes_on_the_results": {"notes": ["Part of La 5d lies far down, among the s bands, which pull its lower mark down to −6.9 eV, so that isn't given as a value.", "Within 1.5 eV of the Fermi level the density of states, per eV and atom and averaged over about 0.1 eV, is highest (2.70) at the upper end of that range. Unaveraged, it is under 0.002, as in a gap or a very light band, from about −0.98 to −0.73 eV."]}, "run_times": {"this_property": ["Our DFT code, r²SCAN+rVV10 single point with density of states (10 atoms, 7×7×7 k-mesh, 12×12×12 k-mesh for the density of states): 48 s on 16 vCPUs (AMD EPYC)."]}}